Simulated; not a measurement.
{"formula": "Ba3SnAs4", "space_group": "Pnma", "property": "orbital make-up of the electronic states", "method": {"name": "r²SCAN+rVV10, with Löwdin's projections of the states", "program": "our DFT code", "known_error": "In our tests on 61 crystals, our DFT code and VASP agreed within 0.05 eV on a centre and 1 point on a share nine times in ten, but another choice of orbitals often changes a share by 10 to 60% of itself, and typically moves a centre by 0.1 eV, or by 0.3 for an early metal's d and 0.7 for a metal's p."}, "notes": ["Our DFT code projects the states on free atoms' orbitals, made orthogonal by Löwdin's method, and our own script averages over energy, so counts and shares are approximate.", "A shell's centre is the mean energy of the middle 80% of its filled states, over all its element's atoms, and its marks are the means around their 10% and 90% points. Its count includes its share of the bonds, so a formally empty shell has one too.", "Energies are from the valence-band top, and states are counted down to −17 eV. A shell may have gaps between its marks, so its centre is a mean and needn't be a level. Weight in a distant band can pull a mark far out, and the centre too.", "The shares of the highest filled and the lowest empty state are means over any states that are degenerate with them. Those within 0.3 eV can differ, since a flatter band nearby can outweigh that state.", "The rest of the states lies in shells that aren't named, such as most elements' outer s, or in no orbital, as between the atoms. Most metals' empty p shells aren't projected on, so their neighbours' counts and shares take in part of that weight.", "The empty d shell of Ba is projected on for the shares, and not for the counts.", "The d shell of Ba is wide enough to take in part of the neighbours' states, so its weight in the filled states can be too high.", "These states are calculated without spin–orbit coupling, which would split Ba 5p and Sn 5p."], "caution": "The crystal's structure or ground state is in some doubt; see the notes after the results.", "structure": {"cell": {"a": 8.836, "b": 11.198, "c": 10.265}, "sites": [["Ba", "4c", 0.1584, 0.25, 0.0955], ["Ba", "8d", 0.0454, 0.5517, 0.3137], ["Sn", "4c", 0.2704, 0.25, 0.548], ["As", "4c", 0.0277, 0.25, 0.4066], ["As", "4c", 0.1928, 0.25, 0.7883], ["As", "8d", 0.1271, 0.5361, 0.9664]], "relaxed_in": "r²SCAN+rVV10", "starting_structure": "a calculated one from the Alexandria database"}, "values": {"filled_shells": {"Ba 5p": {"electrons_per_atom": 6.0, "centre_eV": -13.33, "lower_mark_eV": -13.7, "upper_mark_eV": -12.6}, "Sn 5s": {"electrons_per_atom": 1.3, "centre_eV": -7.83, "lower_mark_eV": -11.4, "upper_mark_eV": -4.8}, "Sn 5p": {"electrons_per_atom": 2.4, "centre_eV": null, "lower_mark_eV": null, "upper_mark_eV": -1.6}, "As 4s": {"electrons_per_atom": 1.7, "centre_eV": -9.93, "lower_mark_eV": -12.4, "upper_mark_eV": -6.1}, "As 4p": {"electrons_per_atom": 4.3, "centre_eV": -1.82, "lower_mark_eV": -5.1, "upper_mark_eV": -0.5}}, "shares_within_0.3_eV_of_the_valence_band_top_percent": {"As 4p": 78, "Ba 5d": 14, "Sn 5p": 2, "As 4s": 1, "Sn 5s": 1, "the rest": 4}, "shares_within_0.3_eV_of_the_conduction_band_bottom_percent": {"As 4p": 40, "Ba 5d": 22, "Sn 5s": 17, "Sn 5p": 9, "As 4s": 6, "the rest": 6}, "shares_of_the_highest_filled_state_percent": {"As 4p": 79, "Ba 5d": 15, "Sn 5p": 2, "the rest": 3}, "shares_of_the_lowest_empty_state_percent": {"As 4p": 38, "Ba 5d": 27, "Sn 5s": 17, "Sn 5p": 9, "As 4s": 5, "the rest": 4}}, "ground_state": {"method": "r²SCAN+rVV10", "program": "our DFT code", "energy_above_hull_meV_per_atom": 28, "magnetic_order": "none"}, "notes_on_the_results": {"notes": ["Part of Sn 5p lies far down, among the s bands, which pull its lower mark down to −10.6 eV, and can pull its centre too, which comes out at −4.27 eV, so neither is given as a value.", "The highest energy at which Ba 5p holds most of the states is −13.03 eV, and the next band begins 0.95 eV above that.", "The remaining notes are on the crystal's structure and ground state.", "At its size, the gap in r²SCAN+rVV10 is typically 20 to 40% too narrow, by our tests, and can be under half the real one."]}, "run_times": {"this_property": ["Our DFT code, r²SCAN+rVV10 single point with density of states, 2 runs (32 atoms, 36 k-points, 210-point k-mesh for the density of states): 4.8 to 5.2 min each on 16 vCPUs (Intel Xeon).", "Of these, the runs added for the analysis of the shells (methods run: r²SCAN+rVV10) used 83 vCPU-minutes.", "Of these, the runs added for the analysis of the band edges (methods run: r²SCAN+rVV10) used 76 vCPU-minutes.", "A calculation may also rest on runs that weren't added for it."]}}